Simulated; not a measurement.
{"formula": "Ta8VC4S8", "space_group": "R-3m", "property": "Bader charges", "method": {"name": "r²SCAN, with Bader's analysis of the density", "program": "our DFT code", "known_error": "In our tests on over 100 crystals, our DFT code's and VASP's mean charges of an element differed by 0.01 e in the median, and by about 0.3 e at most, in perchlorates, where our DFT code's match a calculation with all the electrons."}, "notes": ["Sites are numbered by element in the order of the structure's list, and are given only where an element's atoms differ by 0.05 e or more.", "A Bader charge is not an oxidation state: in a salt it's usually smaller, and in an alloy it also counts how the atoms share the space.", "Our own script averages the atoms' charges, and gives any maximum of the density on a bond between two like atoms of a non-metal or metalloid to those atoms.", "Electrons between the atoms, as in an electride, count as an atom's unless the density has a maximum there.", "The values leave out spin–orbit coupling.", "The remaining notes are on the crystal's structure and ground state.", "r²SCAN can give a metal moments that are too large, or that the real one lacks, and can choose the wrong order."], "structure": {"cell": {"a": 6.623, "c": 25.902}, "sites": [["Ta", "6c", 0, 0, 0.1226], ["Ta", "18h", 0.1615, 0.8385, 0.2109], ["V", "3a", 0, 0, 0], ["C", "3b", 0, 0, 0.5], ["C", "9d", 0.5, 0, 0.5], ["S", "6c", 0, 0, 0.2742], ["S", "18h", 0.1658, 0.8342, 0.6069]], "relaxed_in": "r²SCAN", "starting_structure": "a calculated one from the Materials Project"}, "values": {"mean_charges_e": {"Ta": 1.89, "V": 1.37, "C": -2.05, "S": -1.04}, "charges_of_unlike_sites_e": {"C1": -2.0, "C2": -2.07, "S1": -0.95, "S2": -1.07}, "mean_basin_volumes_Å3": {"Ta": 11.5, "V": 10.7, "C": 11.9, "S": 22.2}}, "ground_state": {"method": "r²SCAN", "program": "our DFT code", "energy_above_hull_meV_per_atom": 9, "magnetic_order": "antiferromagnetic"}, "run_times": {"this_property": ["Our DFT code, r²SCAN single point with Bader charges (42 atoms, 196 k-points, spin-polarised): 2.5 min on 16 vCPUs (AMD EPYC)."]}}